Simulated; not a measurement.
{"formula": "Sc2MnGa3", "space_group": "Fmmm", "property": "magnetic moments under pressure", "method": {"name": "r²SCAN, from cells of slightly less and more volume with the shape and atoms relaxed, at 0 K", "program": "dft", "known_error": "In our tests of r²SCAN on three strongly magnetic metals, the net moment's fall with pressure was within 12% of the measured one in two of them, but three times too small in YFe₂, and in 29 crystals whose d ln m/d ln V was 1 or more, another meta-GGA found no magnetic order in half, and typically differed by a factor of two in the rest."}, "notes": ["The remaining notes are on the crystal's structure and ground state.", "r²SCAN can give a metal moments that are too large, or that the real one lacks, and can choose the wrong order."], "caution": "Some of these results are doubtful; see the notes after them.", "values": {"log_moment_slope_with_log_volume": 0.59, "hydrostatic_bulk_modulus_GPa": 85.5}, "structure": {"cell": {"a": 6.345, "b": 8.772, "c": 15.125}, "sites": [["Sc", "8f", 0.25, 0.25, 0.25], ["Sc", "8g", 0.2494, 0, 0], ["Mn", "8i", 0, 0, 0.1674], ["Ga", "8i", 0, 0, 0.3333], ["Ga", "16m", 0, 0.2474, 0.0838]], "relaxed_in": "r²SCAN", "starting_structure": "a calculated one from the Alexandria database"}, "ground_state": {"method": "r²SCAN", "program": "dft", "energy_above_hull_meV_per_atom": 6, "magnetic_order": "antiferromagnetic"}, "notes_on_the_results": {"notes": ["With 2% less and more volume (steps of 0.02 in ln V), and the shape and atoms relaxed, in the same magnetic order, the pressure changes by +1.78 and −1.64 GPa, which is a bulk modulus of 85.5 GPa. Each 1% of volume changes a by 0.49%, b by 0.25% and c by 0.25%.", "The integral of the spin density's size, which is 0.77 μB per atom, changes by −1.20% when squeezed and by +1.15% when stretched, so d ln m/d ln V is 0.59.", "Its elastic constants didn't settle whether the structure is mechanically stable, and these results are for it with its symmetry kept."]}, "run_times": {"this_property": ["r²SCAN relaxation in a fixed cell, 6 runs (24 atoms, 252 k-points, spin-polarised): from 42 s (1 step) to 3.6 min (3 steps) on 16 vCPUs, summing to 14 min."]}}